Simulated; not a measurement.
{"series": "Loss of NCO from MCl3(NCO) as a radical, in the gas", "what_changes": "the central atom, M", "about": "These values are gathered from the members' own records, and the series may have further members that aren't given here. A pair of members is compared in the methods that have both. The methods disagree on it if two put it in opposite orders, each by more than any stated margin, and it's otherwise too close to tell if one is within that margin. Signs are counted likewise. A percentage is null where the mean size is within the margin. Agreement between methods doesn't show that they're right.", "quantities": [{"quantity": "the reaction's enthalpy at 298 K, in kJ/mol", "methods_and_checks": [{"for": ["TiCl3(NCO)", "ZrCl3(NCO)", "HfCl3(NCO)", "VCl3(NCO)"], "about": "Single points, in Gaussian bases, on PBE0-D3(BJ) structures, with shared vibrational and spin–orbit terms. CCSD(T) is in a triple-zeta basis, with MP2's correction to quadruple zeta. A member may never have been made. The check that follows covers only the members that are marked as within it. On 30 measured transition metals' bond enthalpies (nearly all to F, Cl or methyl, and none of them to Zr or Hf), ωB97M-V is off by a mean of 18 kJ/mol (4.8%), and passes the marks that were set beforehand."}, {"for": ["SiCl3(NCO)", "GeCl3(NCO)", "SnCl3(NCO)"], "about": "Single points, in Gaussian bases, on PBE0-D3(BJ) structures, with shared vibrational and spin–orbit terms. CCSD(T) is in a triple-zeta basis, with MP2's correction to quadruple zeta. A member may never have been made. The check that follows covers only the members that are marked as within it. On 36 measured main-group bond enthalpies (nearly all to H, halogens or alkyls, and none of them to Ga or In), ωB97M-V is off by a mean of 10 kJ/mol (3.1%), and passes the marks that were set beforehand."}], "members": [{"member": "TiCl3(NCO)", "note": "ωB97M-V's reaction energy is 31 kJ/mol below CCSD(T)'s 402 (both electronic), so the main value is unsure.", "ωB97M-V": 361.8, "PBE0-D3(BJ)": 382.7, "r²SCAN-D4": 407.6, "ωB97M(2)": 394.2, "CCSD(T)": 393.3}, {"member": "ZrCl3(NCO)", "ωB97M-V": 480.9, "PBE0-D3(BJ)": 483.4, "r²SCAN-D4": 481.0, "ωB97M(2)": 488.6, "CCSD(T)": 484.6}, {"member": "HfCl3(NCO)", "ωB97M-V": 514.8, "PBE0-D3(BJ)": 513.5, "r²SCAN-D4": 510.0, "ωB97M(2)": 522.0, "CCSD(T)": 519.6}, {"member": "VCl3(NCO)", "note": "ωB97M-V's reaction energy is 32 kJ/mol below CCSD(T)'s 327 (both electronic), so the main value is unsure. The DFT code warned of VCl3 in CCSD(T) (reference not lowest), so that method's value is less sure.", "ωB97M-V": 285.9, "PBE0-D3(BJ)": 308.2, "r²SCAN-D4": 341.1, "ωB97M(2)": 332.1, "CCSD(T)": 318.0}, {"member": "SiCl3(NCO)", "ωB97M-V": 496.1, "PBE0-D3(BJ)": 479.7, "r²SCAN-D4": 469.4, "ωB97M(2)": 500.9, "CCSD(T)": 493.8}, {"member": "GeCl3(NCO)", "ωB97M-V": 374.0, "PBE0-D3(BJ)": 369.9, "r²SCAN-D4": 357.8, "ωB97M(2)": 390.8, "CCSD(T)": 387.6}, {"member": "SnCl3(NCO)", "ωB97M-V": 338.2, "PBE0-D3(BJ)": 331.1, "r²SCAN-D4": 320.4, "ωB97M(2)": 351.3, "CCSD(T)": 345.4}], "agreement": {"margin": 4.0, "all methods": {"on_each_member's_sign": {"agree": 7, "disagree": 0}, "on_each_pair's_order": {"agree": 18, "disagree": 3}}, "PBE0-D3(BJ) against ωB97M-V": {"on_each_member's_sign": {"agree": 7, "disagree": 0}, "on_each_pair's_order": {"agree": 19, "disagree": 1, "too_close_to_tell": 1}, "mean_difference": 2.4, "mean_absolute_difference_as_percent_of_the_mean_size": 2.6, "mean_absolute_difference_in_changes_between_members_as_percent_of_their_mean_size": 15.9}, "r²SCAN-D4 against ωB97M-V": {"on_each_member's_sign": {"agree": 7, "disagree": 0}, "on_each_pair's_order": {"agree": 18, "disagree": 3}, "mean_difference": 5.09, "mean_absolute_difference_as_percent_of_the_mean_size": 5.8, "mean_absolute_difference_in_changes_between_members_as_percent_of_their_mean_size": 34.7}, "ωB97M(2) against ωB97M-V": {"on_each_member's_sign": {"agree": 7, "disagree": 0}, "on_each_pair's_order": {"agree": 20, "disagree": 0, "too_close_to_tell": 1}, "mean_difference": 18.3, "mean_absolute_difference_as_percent_of_the_mean_size": 4.5, "mean_absolute_difference_in_changes_between_members_as_percent_of_their_mean_size": 16.4}, "CCSD(T) against ωB97M-V": {"on_each_member's_sign": {"agree": 7, "disagree": 0}, "on_each_pair's_order": {"agree": 20, "disagree": 1}, "mean_difference": 12.9, "mean_absolute_difference_as_percent_of_the_mean_size": 3.3, "mean_absolute_difference_in_changes_between_members_as_percent_of_their_mean_size": 14.9}}}, {"quantity": "the length of the bond that breaks, in Å", "methods_and_checks": ["Relaxed in PBE0-D3(BJ), in the DFT code. On 33 measured gas-phase bond lengths, PBE0-D3(BJ) is off by a mean of 0.009 Å (0.5%), and passes the marks that were set beforehand."], "members": [{"member": "TiCl3(NCO)", "PBE0-D3(BJ)": 1.849}, {"member": "ZrCl3(NCO)", "PBE0-D3(BJ)": 2.001}, {"member": "HfCl3(NCO)", "PBE0-D3(BJ)": 1.988}, {"member": "VCl3(NCO)", "PBE0-D3(BJ)": 1.81}, {"member": "SiCl3(NCO)", "PBE0-D3(BJ)": 1.68}, {"member": "GeCl3(NCO)", "PBE0-D3(BJ)": 1.797}, {"member": "SnCl3(NCO)", "PBE0-D3(BJ)": 1.987}]}]}